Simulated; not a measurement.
{"formula": "Ir2VAl", "space_group": "P4/mmm", "property": "Mössbauer parameters", "of": {"nucleus": "193Ir"}, "method": {"name": "r²SCAN", "program": "dft", "known_error": "These runs use the DFT code's usual PAW data, as the ground state did."}, "notes": ["The hyperfine field rests on the calculated magnetic order, leaves out its orbital and dipolar parts, which can be as large, and isn't given as a value. It has hardly been tested at this nucleus, and may be several times off.", "Spin–orbit coupling is left out, which can move the gradients at and beside Ir. In our tests it moved some heavy elements' by next to nothing, and Bi's in Bi₂Se₃ by over half.", "The gradients are those of the magnetic state, whose order, uneven filling of the orbitals or slight distortion can give a site a gradient or an asymmetry that the structure's symmetry forbids.", "The remaining notes are on the crystal's structure and ground state.", "r²SCAN can give a metal moments that are too large, or that the real one lacks, and can choose the wrong order."], "caution": "The crystal's structure or ground state is in some doubt; see the notes after the results.", "values": {"sites": {"Ir": {"isomer_shift_mm_per_s": 0.63, "quadrupole_splitting_mm_per_s": 2.45, "Vzz_1e21_V_per_m2": 15.9, "asymmetry": 0.01, "Vzz_axis": "along c", "contact_hyperfine_field_T": null}}}, "structure": {"cell": {"a": 2.837, "c": 6.77}, "sites": [["Ir", "2g", 0, 0, 0.2577], ["V", "1c", 0.5, 0.5, 0], ["Al", "1d", 0.5, 0.5, 0.5]], "relaxed_in": "r²SCAN", "starting_structure": "a calculated one from the Alexandria database"}, "ground_state": {"method": "r²SCAN", "program": "dft", "energy_above_hull_meV_per_atom": 10, "magnetic_order": "antiferromagnetic"}, "notes_on_the_results": {"notes": ["The parameters are for atoms at rest. Velocities are for the γ ray of 73 keV. The splitting has the sign of eQVzz, for the ground level's tabulated quadrupole moment Q of +751 mb (Stone, IAEA, INDC(NDS)-0833, 2021).", "At Ir the calculation gives a contact hyperfine field of size 12.6 T.", "By Löwdin's projections in the DFT code, Ir's d orbitals hold 8.07 electrons, and dxy + dx²−y² − (dxz + dyz)/2 − dz² is −0.07, with z along the axis of Vzz. These counts move charge from anions to cations, so they compare only between sites with like neighbours, and to about 0.03 electron. A positive imbalance makes Vzz more positive, but uneven p orbitals, which aren't counted, often outweigh it.", "The isomer shift is against Ir metal, from the density at the nucleus by a straight line that is fitted to the measured shifts of 7 sites. So few sites make the known error itself unsure, and five of them are complex ions, which we calculated in salts of our own choice.", "The remaining notes are on the crystal's structure and ground state.", "In its magnetic order, a distortion shifts atoms by up to 0.03 Å, which is averaged out in the structure that is given."]}, "run_times": {"this_property": ["r²SCAN single point with electric field gradients (16 atoms, 840 k-points, spin-polarised): 50 s on 16 vCPUs (Intel Xeon).", "r²SCAN single point with electric field gradients on a coarser k-mesh as a check (16 atoms, 360 k-points, spin-polarised): 3.0 min on 4 vCPUs (Intel Xeon).", "r²SCAN single point (16 atoms, 1,152 k-points, spin-polarised): 97 s on 16 vCPUs (AMD EPYC).", "Together these used 51 vCPU-minutes."]}}